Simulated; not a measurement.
{"formula": "Rh4Pd2In2C", "space_group": "P4/mmm", "property": "relaxed structure and formation energy", "method": {"name": "r²SCAN", "program": "dft", "known_error": "On alloys and other crystals with few anions or none in our tests, it missed measured formation enthalpies by 0.05 eV per atom and volumes by 1.5% on average. Its competing phases and elements may have used any of our builds. Put on one zero, their energies agreed within 0.13 meV per atom in nine of ten, but about one magnetic run in fifty ended in another state."}, "notes": ["A learned potential took the relaxation's first steps, and DFT finished it. No distortion of lower symmetry was looked for, except any that an order of spins or orbitals brings, so the crystal may be unstable against one.", "The hull is built from a list of measured and predicted phases of these elements, in the same method. Most of those were relaxed by a learned potential and then loosely by DFT, which in a few left the potential's cell as it was.", "In our tests the cohesive energies of 22 transition metals missed by 0.4 eV per atom on average, and a compound carries its elements' errors in proportion.", "The states at the Fermi level are averaged over about 0.1 eV.", "A label such as Rh1 counts that element's sites, in the structure's order.", "Our list of phases has no other structure of this formula, so none was compared."], "structure": {"cell": {"a": 4.081, "c": 7.871}, "sites": [["Rh", "2e", 0, 0.5, 0.5], ["Rh", "2g", 0, 0, 0.2479], ["Pd", "2f", 0, 0.5, 0], ["In", "2h", 0.5, 0.5, 0.2421], ["C", "1b", 0, 0, 0.5]], "relaxed_in": "r²SCAN", "before_relaxation": {"source": "a calculated one, made by putting other elements into a structure from the Materials Project or the Crystallography Open Database and relaxing it with the learned potential PET-OMat", "space_group": "P4/mmm", "cell": {"a": 4.099, "c": 8.022}, "sites": [["Rh", "2e", 0, 0.5, 0.5], ["Rh", "2g", 0, 0, 0.2509], ["Pd", "2f", 0, 0.5, 0], ["In", "2h", 0.5, 0.5, 0.2408], ["C", "1b", 0, 0, 0.5]]}}, "values": {"formation_energy_eV_per_atom": -0.281, "energy_above_hull_meV_per_atom": 41, "cohesive_energy_eV_per_atom": 4.99, "band_gap_eV": 0.0, "states_at_fermi_level_per_eV_per_atom": 0.79, "unenhanced_sommerfeld_coefficient_mJ_per_K2_per_mol_of_atoms": 1.87, "density_g_per_cm3": 10.97, "volume_Å3_per_atom": 14.57, "magnetic_order": "none", "dimensions_of_bonding": 3, "is_polar": false, "nearest_neighbours_Å": {"Rh–C": 1.98, "Pd–In": 2.79}, "neighbours": {"Rh1": "2 C at 2.04 Å (180° apart), 8 Rh (4 at 2.85 and 4 at 2.89 Å) and 4 In at 2.88 Å", "Rh2": "1 C at 1.98 Å, 4 Pd at 2.82 Å, 4 Rh at 2.85 Å and 4 In at 2.89 Å", "Pd": "4 In at 2.79 Å, 4 Rh at 2.82 Å and 4 Pd at 2.89 Å [cuboctahedron]", "In": "4 Pd at 2.79 Å and 8 Rh (4 at 2.88 and 4 at 2.89 Å) [cuboctahedron]", "C": "6 Rh (2 at 1.98 and 4 at 2.04 Å) [CRh₆ octahedron]"}, "shortest_distances_of_other_pairs_Å": {"In–In": 3.81}, "lowest_mixture_of_other_formulas": [{"formula": "Rh6In2C", "space_group": "Fm-3m", "share_of_atoms": 0.667, "formation_energy_eV_per_atom": -0.26, "structure_is_by_analogy": true}, {"formula": "Pd3In", "space_group": "I4/mmm", "share_of_atoms": 0.296, "formation_energy_eV_per_atom": -0.503, "structure_is_from": "the Materials Project"}, {"formula": "C", "share_of_atoms": 0.037}], "energy_above_that_mixture_meV_per_atom": 41}, "notes_on_the_results": {"notes": ["The formation energy is relative to fcc Rh, fcc Pd (ferromagnetic in r²SCAN, unlike the real metal; the moments lower that metal by about 10 meV per Pd atom), tetragonal In and graphite.", "No lower state came from starting with parallel or opposed spins."]}, "run_times": {"relaxation_and_ground_state": ["The learned potential PET-MAD, first guess at the structure, which DFT may not use (9 atoms): 14 s on 4 vCPUs (AMD EPYC).", "r²SCAN single point, 17 runs: from 8 s (9 atoms, 216 k-points, light settings) to 51 s (18 atoms, 144 k-points, spin-polarised, light settings) on 4 vCPUs (AMD EPYC), summing to 5.5 min.", "r²SCAN single point (18 atoms, 147 k-points, spin-polarised, light settings): 21 s on 16 vCPUs (AMD EPYC).", "r²SCAN relaxation (9 atoms, 294 k-points, 5 steps): 17 s on 4 vCPUs (AMD EPYC).", "r²SCAN single point with band energies (9 atoms, 384 k-points, bands at 160 k-points): 11 s on 16 vCPUs (AMD EPYC).", "Together these used 32 vCPU-minutes."]}}